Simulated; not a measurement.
{"formula": "K2Ni(CO3)2", "space_group": "R-3m", "property": "effective masses", "method": {"name": "r²SCAN+U without spin–orbit coupling or phonons, as the bare bands' conductivity masses, averaged over each edge's carriers at 300 K", "program": "Our DFT code and BoltzTraP2 26.3.1"}, "notes": ["A carrier's mass is the harmonic mean over directions.", "The distance to the next band is the least at one k-point, among the states within 0.1 eV of the edge.", "The masses are averaged over magnetic domains.", "The moments are held in their order, which a real crystal may have lost at 300 K. Another order, even of nearly the same energy, can halve or double a heavy mass.", "These masses can depend strongly on the U, and with the same U two codes differed by a quarter in one of our tests. Real carriers in such a crystal may hop as small polarons, which are left out.", "The remaining notes are on the crystal's structure and ground state.", "In our tests on oxides of divalent Mn or Ni, the gap in r²SCAN with a U was mostly too narrow, by up to 1.8 eV.", "r²SCAN+U can choose the wrong magnetic order, or give one to a crystal that really has none."], "caution": "Some of these results are doubtful; see the notes after them.", "values": {"electron_mass_mₑ": 3.5, "electron_masses_by_direction_mₑ": {"in the ab plane": 2.5, "along c": 16}, "electron_density_of_states_mass_mₑ": 5.7, "effective_density_of_conduction_states_at_300_K_per_cm3": 3.4e+20, "distance_to_the_next_conduction_band_of_its_spin_eV": 0.22, "hole_mass_mₑ": 2.0, "hole_masses_by_direction_mₑ": {"in the ab plane": 1.4, "along c": 27}, "hole_density_of_states_mass_mₑ": 2.9, "effective_density_of_valence_states_at_300_K_per_cm3": 1.3e+20, "distance_to_the_next_valence_band_of_its_spin_eV": 0.15}, "structure": {"cell": {"a": 5.134, "c": 17.15}, "sites": [["K", "6c", 0, 0, 0.21], ["Ni", "3a", 0, 0, 0], ["C", "6c", 0, 0, 0.4034], ["O", "18h", 0.1449, 0.8551, 0.5942]], "relaxed_in": "r²SCAN+U (U = 2.4 eV on Ni)", "starting_structure": "a calculated one from the Alexandria database"}, "ground_state": {"method": "r²SCAN+U", "program": "our DFT code", "energy_above_hull_meV_per_atom": 24, "magnetic_order": "antiferromagnetic"}, "repeats": [{"of": "a calculation of effective masses", "report": ["Carrier masses, on the structure that our DFT code relaxed, by BoltzTraP2 on VASP's bands in r²SCAN+U without spin–orbit coupling, whose gap is 3.42 eV. They are averaged over the carriers in all of a band edge's valleys at 300 K, with one relaxation time, and over magnetic domains.", "Electrons: 2.40 mₑ in the ab plane and 12.6 along c, with a harmonic mean of 3.29. Their density-of-states mass, with all bands and valleys, is 5.33 mₑ. At the edge's own wavevector, the next band of its spin lies 0.39 eV higher. Among the states within 0.1 eV of the edge, that vertical distance falls to about 0.24 eV.", "Holes: 1.37 mₑ in the ab plane and 26.9 along c, with a harmonic mean of 2.00. Their density-of-states mass, with all bands and valleys, is 2.93 mₑ. At the edge's own wavevector, the next band of its spin lies 0.28 eV lower. Among the states within 0.1 eV of the edge, that vertical distance falls to about 0.15 eV.", "The magnetic cell is twice as large as the crystal's primitive cell. That folds the bands, so the next band can be the same one, brought from another wavevector.", "Each run chooses its own uniform k-mesh, which here has 200 points, so part of any difference from another run may be the mesh's.", "These masses can depend strongly on the U, and with the same U two codes differed by a quarter in one of our tests. Real carriers in such a crystal may hop as small polarons, which are left out."], "run_times": {"this_calculation": ["Our DFT code, r²SCAN+U single point (22 atoms, 36 k-points, spin-polarised): 18 s on 4 vCPUs (Intel Xeon).", "Our DFT code, r²SCAN+U single point (22 atoms, 150 k-points, spin-polarised): 17 s on 16 vCPUs (Intel Xeon).", "BoltzTraP2, band interpolation and Boltzmann transport (22 atoms, 12 bands, 580 irreducible k-points): 6 s on 4 vCPUs (AMD EPYC)."]}}], "notes_on_the_results": {"notes": ["The magnetic cell is twice as large as the crystal's primitive cell. That folds the bands, so the next band can be the same one, brought from another wavevector."], "on_the_method": {"known_error": "We have no test on magnets or on bands as narrow as its electrons', whose masses depend strongly on the functional and the U, and whose real carriers often hop as small polarons."}}, "run_times": {"this_property": ["Our DFT code, r²SCAN+U single point with band energies, 5 runs (22 atoms, 160 k-points, spin-polarised): from 29 s (bands at 63 k-points) to 73 s (bands at 292 k-points) on 16 vCPUs (Intel Xeon), summing to 4.5 min.", "BoltzTraP2, band interpolation and Boltzmann transport (22 atoms, 12 bands, 570 irreducible k-points): 6 s on 4 vCPUs (AMD EPYC).", "Together these used 72 vCPU-minutes."]}}